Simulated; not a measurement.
{"formula": "SmNi2Si2", "space_group": "I4/mmm", "property": "relaxed structure and formation energy", "method": {"name": "r²SCAN", "program": "our DFT code", "known_error": "On compounds of trivalent lanthanides with 4f in the core in our tests, it missed measured volumes by 1.5% and five formation enthalpies by 0.1 eV per atom on average. Its competing phases and elements may have used one too. Put on one zero, their energies agreed within 0.13 meV per atom in nine of ten, but about one magnetic run in fifty ended in another state."}, "notes": ["A learned potential took the relaxation's first steps, and DFT finished it. No distortion of lower symmetry was looked for, except any that an order of spins or orbitals brings, so the crystal may be unstable against one.", "The hull is built from a list of measured and predicted phases of these elements, in the same method. Most of those were relaxed by a learned potential and then loosely by DFT, which in a few left the potential's cell as it was.", "The states at the Fermi level are averaged over about 0.1 eV.", "Sm is calculated as trivalent, with its 4f electrons held in the core, so their moment and levels are left out. Its PAW file is pslibrary's, regenerated with an added f projector that was set by agreement with VASP.", "Holding 4f in the core leaves false steps in formation energy from one lanthanide to the next. The energy above the hull mostly cancels these steps. A frozen 4f shell overstates the lanthanides' contraction. In our r²SCAN tests against measured cells, insulators' volumes were typically 2% too large with Pr or Nd and 1 to 2% too small with Dy to Tm, against 0.5% too large with Y, La or Lu."], "structure": {"cell": {"a": 4, "c": 9.523}, "sites": [["Sm", "2a", 0, 0, 0], ["Ni", "4d", 0, 0.5, 0.25], ["Si", "4e", 0, 0, 0.3697]], "relaxed_in": "r²SCAN", "before_relaxation": {"source": "a measured one from the Crystallography Open Database", "space_group": "I4/mmm", "cell": {"a": 3.997, "c": 9.577}, "sites": [["Sm", "2a", 0, 0, 0], ["Ni", "4d", 0, 0.5, 0.25], ["Si", "4e", 0, 0, 0.368]]}}, "values": {"formation_energy_eV_per_atom": -0.857, "energy_above_hull_meV_per_atom": 0, "band_gap_eV": 0.0, "states_at_fermi_level_per_eV_per_atom": 0.6, "unenhanced_sommerfeld_coefficient_mJ_per_K2_per_mol_of_atoms": 1.42, "density_g_per_cm3": 7.06, "volume_Å3_per_atom": 15.24, "magnetic_order_without_4f_moments": "none", "dimensions_of_bonding": 3, "is_polar": false, "nearest_neighbours_Å": {"Ni–Si": 2.3, "Sm–Si": 3.09}, "neighbours": {"Sm": "8 Si at 3.09 Å and 8 Ni at 3.11 Å [2 more Si at 3.52 Å]", "Ni": "4 Si at 2.30 Å, 4 Ni at 2.83 Å and 4 Sm at 3.11 Å", "Si": "4 Ni at 2.30 Å, 1 Si at 2.48 Å and 4 Sm at 3.09 Å [1 more Sm at 3.52 Å]"}, "shortest_distances_of_other_pairs_Å": {"Sm–Sm": 4.0}, "lowest_mixture_of_other_formulas": [{"formula": "SmNi3Si2", "space_group": "C2/m", "share_of_atoms": 0.6, "formation_energy_eV_per_atom": -0.745, "structure_is_from": "Alexandria"}, {"formula": "SmNiSi2", "space_group": "Cmcm", "share_of_atoms": 0.4, "formation_energy_eV_per_atom": -0.878, "structure_is_from": "the Materials Project"}], "energy_above_that_mixture_meV_per_atom": -59}, "measured": ["Measured at an unlisted temperature: a = 3.997 Å and c = 9.577 Å (Inorganic Materials (USSR) 2, 1861, 1966; COD 1537817). The relaxed volume is 0.4% smaller. In the measured cell, the relaxed fractional coordinates put every atom within 0.02 Å of its measured place.", "Measured: volume 15.30 Å³/atom (diffraction)."], "notes_on_the_results": {"notes": ["The formation energy is relative to rhombohedral Sm, ferromagnetic fcc Ni and diamond Si.", "Another structure of this formula, one built by analogy with a form of SmPt₂Si₂, in space group P4/nmm, lies 6 meV per atom above the crystal.", "The relaxed crystal is itself among the listed phases, one from the Materials Project, and the Materials Project or the COD lists a sample in its space group.", "No lower state came from starting with parallel or opposed spins. The first, coarse run had moments, which died in the relaxation."]}, "run_times": {"relaxation_and_ground_state": ["Our DFT code, r²SCAN single point, 12 runs: from 6 s (5 atoms, 128 k-points, spin-polarised) to 18 s (10 atoms, 256 k-points, spin-polarised, light settings) on 4 vCPUs (AMD EPYC), summing to 1.9 min.", "Our DFT code, r²SCAN relaxation, 3 runs (5 atoms): from 11 s (1,152 k-points, 4 steps) to 15 s (512 k-points, spin-polarised, 5 steps) on 4 vCPUs (AMD EPYC), summing to 39 s.", "Our DFT code, r²SCAN single point with band energies (5 atoms, 576 k-points, bands at 284 k-points): 11 s on 4 vCPUs (AMD EPYC).", "Together these used 11 vCPU-minutes."]}}